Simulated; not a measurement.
{"formula": "Mn3(P2O7)2", "space_group": "P-1", "property": "orbital make-up of the electronic states", "method": {"name": "r²SCAN+U (U = 1.7 eV on Mn), with Löwdin's projections of the states", "program": "our DFT code", "known_error": "In our tests on eleven compounds of Cr to Ni, VASP's U, which acts on other orbitals than our DFT code's, gave the d states 1 to 9 points more of the valence edge, in one made the lowest empty state another band's, and moved the d states' centre up by up to 0.4 eV and the anion's p down by up to 0.6 in the five where those were compared, while another choice of orbitals often changes a share by 10 to 60% of itself."}, "notes": ["Our DFT code projects the states on free atoms' orbitals, made orthogonal by Löwdin's method, and our own script averages over energy, so counts and shares are approximate.", "A shell's centre is the mean energy of the middle 80% of its filled states, over all its element's atoms, and its marks are the means around their 10% and 90% points. Its count includes its share of the bonds, so a formally empty shell has one too.", "Energies are from the valence-band top, and states are counted down to −12 eV. A shell may have gaps between its marks, so its centre is a mean and needn't be a level. Weight in a distant band can pull a mark far out, and the centre too.", "The U lowers the filled states of the shell that it acts on and raises the empty ones, so these figures depend on its size.", "The shares of the highest filled and the lowest empty state are means over any states that are degenerate with them. Those within 0.3 eV can differ, since a flatter band nearby can outweigh that state.", "The rest of the states lies in shells that aren't named, such as most elements' outer s, or in no orbital, as between the atoms. Most metals' empty p shells aren't projected on, so their neighbours' counts and shares take in part of that weight.", "The remaining notes are on the crystal's structure and ground state.", "In our tests on oxides, the gap in r²SCAN with a U missed measured ones by 0.5 eV on average, and was about as often too wide as too narrow.", "r²SCAN+U can choose the wrong magnetic order, or give one to a crystal that really has none."], "caution": "Some of these results are doubtful; see the notes after them.", "values": {"filled_shells": {"Mn 3d": {"electrons_per_atom": 5.0, "centre_eV": -3.45, "lower_mark_eV": -6.4, "upper_mark_eV": -1.0}, "P 3p": {"electrons_per_atom": 1.1, "centre_eV": -6.39, "lower_mark_eV": -10.0, "upper_mark_eV": -3.0}, "O 2p": {"electrons_per_atom": 5.0, "centre_eV": -4.03, "lower_mark_eV": -7.8, "upper_mark_eV": -1.5}}, "shares_within_0.3_eV_of_the_valence_band_top_percent": {"Mn 3d": 57, "O 2p": 36, "P 3p": 1, "the rest": 6}, "shares_within_0.3_eV_of_the_conduction_band_bottom_percent": {"Mn 3d": 56, "O 2p": 34, "P 3p": 1, "the rest": 8}, "shares_of_the_highest_filled_state_percent": {"Mn 3d": 57, "O 2p": 37, "P 3p": 1, "the rest": 6}, "shares_of_the_lowest_empty_state_percent": {"Mn 3d": 57, "O 2p": 33, "P 3p": 2, "the rest": 9}}, "structure": {"cell": {"a": 7.385, "b": 8.265, "c": 9.939, "alpha": 107.7, "beta": 95.75, "gamma": 107.6}, "sites": [["Mn", "2i", 0.1631, 0.1819, 0.2488], ["Mn", "2i", 0.2653, 0.8452, 0.299], ["Mn", "2i", 0.3164, 0.5406, 0.7879], ["P", "2i", 0.1692, 0.8309, 0.9743], ["P", "2i", 0.2411, 0.4435, 0.0736], ["P", "2i", 0.2631, 0.6016, 0.4831], ["P", "2i", 0.3562, 0.1967, 0.567], ["O", "2i", 0.0115, 0.3507, 0.0522], ["O", "2i", 0.1049, 0.9342, 0.8913], ["O", "2i", 0.1488, 0.4069, 0.3956], ["O", "2i", 0.1871, 0.733, 0.4361], ["O", "2i", 0.2227, 0.9373, 0.1402], ["O", "2i", 0.2378, 0.2963, 0.6507], ["O", "2i", 0.2363, 0.0733, 0.4105], ["O", "2i", 0.2847, 0.4221, 0.9249], ["O", "2i", 0.2932, 0.6469, 0.6463], ["O", "2i", 0.2775, 0.6376, 0.1636], ["O", "2i", 0.33, 0.7621, 0.9286], ["O", "2i", 0.3456, 0.353, 0.1508], ["O", "2i", 0.4417, 0.0887, 0.6324], ["O", "2i", 0.4797, 0.6403, 0.4529]], "relaxed_in": "r²SCAN+U (U = 1.7 eV on Mn)", "starting_structure": "a calculated one from the Alexandria database"}, "ground_state": {"method": "r²SCAN+U", "program": "our DFT code", "energy_above_hull_meV_per_atom": 54, "magnetic_order": "antiferromagnetic"}, "notes_on_the_results": {"notes": ["What a shell has below the lowest energy that is counted, as in the 2s bands of N, O and F, is left out, so its count can be short. That limit may run through a band here, so the marks and centres of P 3p may depend on it.", "The remaining notes are on the crystal's structure and ground state.", "Another structure of this formula, one from the Materials Project in space group P2_1/c, lies 30 meV per atom below the crystal.", "The electrons with a U may settle in several states, and this is the lowest that a search found in this cell."]}, "run_times": {"this_property": ["Our DFT code, r²SCAN+U single point with density of states (84 atoms, 36 k-points, 168-point k-mesh for the density of states, spin-polarised): 17 min on 16 vCPUs (Intel Xeon)."]}}